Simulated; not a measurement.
{"formula": "NiPt3Al4", "space_group": "R3", "property": "plasma frequency and Fermi velocity", "method": {"name": "r²SCAN", "program": "The DFT code and BoltzTraP2 26.3.1", "known_error": "In our tests on 28 metals, its plasma frequencies missed the measured ones by 13% in the median and were mostly too high, most of all in the magnets Fe and FeSn, at 1.7 and 2.6 times the measured."}, "notes": ["BoltzTraP2 interpolated the bands from 342 irreducible k-points. The sums over the Fermi surface are at 300 K, without spin–orbit coupling. The plasma frequency is Drude's, unscreened. All electrons are taken to have one mean free path λ, which isn't calculated. Correlations that make electrons heavier are left out."], "values": {"plasma_frequency_eV": 2.59, "rms_fermi_velocity_1e5_m_per_s": 4.6, "resistivity_times_mean_free_path_1e-16_ohm_m2": 36.3, "lowest_plasma_frequency_eV": 2.54, "highest_plasma_frequency_eV": 2.62, "resistivity_times_mean_free_path_along_best_axis_1e-16_ohm_m2": 35.6, "resistivity_times_mean_free_path_along_worst_axis_1e-16_ohm_m2": 37.8}, "structure": {"cell": {"a": 6.816, "c": 8.335}, "sites": [["Ni", "3a", 0, 0, 0], ["Pt", "9b", 0.0337, 0.7625, 0.4667], ["Al", "3a", 0, 0, 0.6992], ["Al", "9b", 0.1039, 0.3938, 0.8993]], "relaxed_in": "r²SCAN", "starting_structure": "a calculated one from the Open Quantum Materials Database"}, "ground_state": {"method": "r²SCAN", "program": "dft", "energy_above_hull_meV_per_atom": 12, "magnetic_order": "none"}, "notes_on_the_results": {"notes": ["The plasma frequency is 2.62 eV in the ab plane and 2.54 along c, with a root mean square of 2.59. On their own k-mesh, these sums have 0.17 states per eV and atom at the Fermi level.", "The resistivity times λ is 35.6 × 10⁻¹⁶ Ω m² in the ab plane and 37.8 along c, with a harmonic mean of 36.3."]}, "run_times": {"this_property": ["r²SCAN single point with band energies (8 atoms, 432 k-points, bands at 120 k-points): 21 s on 4 vCPUs (AMD EPYC).", "r²SCAN single point with band energies, 2 runs (8 atoms, 432 k-points): 15 s (bands at 342 k-points) and 17 s (bands at 320 k-points) on 16 vCPUs (AMD EPYC).", "BoltzTraP2, band interpolation and Boltzmann transport, 2 runs (8 atoms, 4 bands): 4 s (342 irreducible k-points) and 7 s (120 irreducible k-points) on 4 vCPUs (AMD EPYC).", "Together these used 11 vCPU-minutes."]}}